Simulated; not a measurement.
{"series": "Core levels of the products of the adsorption of the compounds MF3 on bare NiSi(010), in the setting Pnma, whose b is the shortest axis", "what_changes": "the central atom M", "about": "These values are gathered from the members' own records, and the series may have further members that aren't given here. A pair of members is compared in the methods that have both. The methods disagree on it if two put it in opposite orders, each by more than any stated margin, and it's otherwise too close to tell if one is within that margin. Signs are counted likewise. A percentage is null where the mean size is within the margin. Agreement between methods doesn't show that they're right.", "quantities": [{"quantity": "shift of the named atom's line from the free molecule's, in eV", "methods_and_checks": ["Plane-wave PAW DFT in VASP 6.6.1, as the difference of total energies with and without a core hole, corrected on a surface for the hole's periodic images. Each functional takes the same structure, which r²SCAN+rVV10 in our DFT code relaxed, mostly from a learned potential's proposal. Each element's binding energies are tied to one measured line, so the functionals' agreement on their size shows little, and it's their changes between members that test them. The runs have a frozen core, and on our test molecules r²SCAN's 2p shifts of Al, Si, P and S were on average 6 to 7% larger than all-electron PySCF's, by up to 0.6 eV, and some metals' were off by as large a share or more. A small shift whose initial- and final-state parts nearly cancel can be off by a larger one. A member with unlike atoms of an element gives the sort that its note names. Unless the quantity names an element, that atom can be of another element from one member to the next, as the one that binds comes first. Outside metals each face has its own zero, its vacuum level, so a change of binding energy between faces includes that of their potentials, and spectra wouldn't show it as it stands. Members can differ in their site and coverage, and their own records have the known errors."], "members": [{"member": "BF3", "note": "1s of B in BF2, bonded to 2 F, and to Si of the surface; counted from free BF3's B bonded to 3 F; its sort is unchecked against measurements", "r²SCAN": -6.5, "RPBE": -6.41, "PBEsol": -6.24}, {"member": "NF3", "note": "1s of F, bonded to Si of the surface; counted from free NF3's F bonded to N; its sort is unchecked against measurements", "r²SCAN": -5.09, "RPBE": -5.11, "PBEsol": -5.03}, {"member": "ClF3", "note": "2p3/2 of Cl, bonded to Si of the surface; counted from free ClF3's Cl bonded to 3 F; its sort is unchecked against measurements", "r²SCAN": -9.67, "RPBE": -9.53, "PBEsol": -9.43}], "agreement": {"margin": 0.1, "all methods": {"on_each_member's_sign": {"agree": 3, "disagree": 0}, "on_each_pair's_order": {"agree": 3, "disagree": 0}}, "RPBE against r²SCAN": {"on_each_member's_sign": {"agree": 3, "disagree": 0}, "on_each_pair's_order": {"agree": 3, "disagree": 0}, "mean_difference": 0.07, "mean_absolute_difference_as_percent_of_the_mean_size": 1.2, "mean_absolute_difference_in_changes_between_members_as_percent_of_their_mean_size": 3.5}, "PBEsol against r²SCAN": {"on_each_member's_sign": {"agree": 3, "disagree": 0}, "on_each_pair's_order": {"agree": 3, "disagree": 0}, "mean_difference": 0.187, "mean_absolute_difference_as_percent_of_the_mean_size": 2.6, "mean_absolute_difference_in_changes_between_members_as_percent_of_their_mean_size": 4.4}}}, {"quantity": "F 1s binding energy from the Fermi level, in eV", "methods_and_checks": ["Plane-wave PAW DFT in VASP 6.6.1, as the difference of total energies with and without a core hole, corrected on a surface for the hole's periodic images. Each functional takes the same structure, which r²SCAN+rVV10 in our DFT code relaxed, mostly from a learned potential's proposal. Each element's binding energies are tied to one measured line, so the functionals' agreement on their size shows little, and it's their changes between members that test them. The runs have a frozen core, and on our test molecules r²SCAN's 2p shifts of Al, Si, P and S were on average 6 to 7% larger than all-electron PySCF's, by up to 0.6 eV, and some metals' were off by as large a share or more. A small shift whose initial- and final-state parts nearly cancel can be off by a larger one. A member with unlike atoms of an element gives the sort that its note names. Unless the quantity names an element, that atom can be of another element from one member to the next, as the one that binds comes first. Outside metals each face has its own zero, its vacuum level, so a change of binding energy between faces includes that of their potentials, and spectra wouldn't show it as it stands. Members can differ in their site and coverage, and their own records have the known errors."], "members": [{"member": "BF3", "note": "1s of F, bonded to Si of the surface; its sort is unchecked against measurements", "r²SCAN": 685.02, "RPBE": 684.98, "PBEsol": 685.04}, {"member": "NF3", "note": "1s of F, bonded to Si of the surface; its sort is unchecked against measurements", "r²SCAN": 684.99, "RPBE": 684.95, "PBEsol": 685.01}, {"member": "ClF3", "note": "1s of F, bonded to Si of the surface; its sort is unchecked against measurements", "r²SCAN": 684.83, "RPBE": 684.79, "PBEsol": 684.85}], "agreement": {"margin": 0.1, "all methods": {"on_each_member's_sign": {"agree": 3, "disagree": 0}, "on_each_pair's_order": {"agree": 2, "disagree": 0, "too_close_to_tell": 1}}, "RPBE against r²SCAN": {"on_each_member's_sign": {"agree": 3, "disagree": 0}, "on_each_pair's_order": {"agree": 2, "disagree": 0, "too_close_to_tell": 1}, "mean_difference": -0.04, "mean_absolute_difference_as_percent_of_the_mean_size": 0.0, "mean_absolute_difference_in_changes_between_members_as_percent_of_their_mean_size": 0.0}, "PBEsol against r²SCAN": {"on_each_member's_sign": {"agree": 3, "disagree": 0}, "on_each_pair's_order": {"agree": 2, "disagree": 0, "too_close_to_tell": 1}, "mean_difference": 0.02, "mean_absolute_difference_as_percent_of_the_mean_size": 0.0, "mean_absolute_difference_in_changes_between_members_as_percent_of_their_mean_size": 0.0}}}, {"quantity": "shift from the substrate's own line, of a surface atom that the species has changed, in eV", "methods_and_checks": ["Plane-wave PAW DFT in VASP 6.6.1, as the difference of total energies with and without a core hole, corrected on a surface for the hole's periodic images. Each functional takes the same structure, which r²SCAN+rVV10 in our DFT code relaxed, mostly from a learned potential's proposal. Each element's binding energies are tied to one measured line, so the functionals' agreement on their size shows little, and it's their changes between members that test them. The runs have a frozen core, and on our test molecules r²SCAN's 2p shifts of Al, Si, P and S were on average 6 to 7% larger than all-electron PySCF's, by up to 0.6 eV, and some metals' were off by as large a share or more. A small shift whose initial- and final-state parts nearly cancel can be off by a larger one. A member with unlike atoms of an element gives the sort that its note names. Unless the quantity names an element, that atom can be of another element from one member to the next, as the one that binds comes first. Outside metals each face has its own zero, its vacuum level, so a change of binding energy between faces includes that of their potentials, and spectra wouldn't show it as it stands. Members can differ in their site and coverage, and their own records have the known errors."], "members": [{"member": "BF3", "note": "2p3/2 of surface Si bonded to 4 Ni and Si, and to F of the species; its sort is unchecked against measurements", "r²SCAN": 0.47, "RPBE": 0.41, "PBEsol": 0.41}, {"member": "NF3", "note": "2p3/2 of surface Si bonded to 3 Ni, and to F and N of the species; its sort is unchecked against measurements", "r²SCAN": 0.95, "RPBE": 0.85, "PBEsol": 0.82}, {"member": "ClF3", "note": "2p3/2 of surface Si bonded to 4 Ni and Si, and to F of the species; its sort is unchecked against measurements", "r²SCAN": 0.39, "RPBE": 0.33, "PBEsol": 0.32}], "agreement": {"margin": 0.1, "all methods": {"on_each_member's_sign": {"agree": 3, "disagree": 0}, "on_each_pair's_order": {"agree": 2, "disagree": 0, "too_close_to_tell": 1}}, "RPBE against r²SCAN": {"on_each_member's_sign": {"agree": 3, "disagree": 0}, "on_each_pair's_order": {"agree": 2, "disagree": 0, "too_close_to_tell": 1}, "mean_difference": -0.0733, "mean_absolute_difference_as_percent_of_the_mean_size": 12.2, "mean_absolute_difference_in_changes_between_members_as_percent_of_their_mean_size": 7.1}, "PBEsol against r²SCAN": {"on_each_member's_sign": {"agree": 3, "disagree": 0}, "on_each_pair's_order": {"agree": 2, "disagree": 0, "too_close_to_tell": 1}, "mean_difference": -0.0867, "mean_absolute_difference_as_percent_of_the_mean_size": 14.4, "mean_absolute_difference_in_changes_between_members_as_percent_of_their_mean_size": 12.5}}}]}